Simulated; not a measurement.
{"formula": "Sc2Zn3Ga3", "space_group": "Pmmm", "property": "plasma frequency and Fermi velocity", "method": {"name": "r²SCAN", "program": "The DFT code and BoltzTraP2 26.3.1", "known_error": "In our tests on 28 metals, its plasma frequencies missed the measured ones by 13% in the median and were mostly too high, most of all in the magnets Fe and FeSn, at 1.7 and 2.6 times the measured."}, "notes": ["BoltzTraP2 interpolated the bands from 1793 irreducible k-points. The sums over the Fermi surface are at 300 K, without spin–orbit coupling. The plasma frequency is Drude's, unscreened. All electrons are taken to have one mean free path λ, which isn't calculated. Correlations that make electrons heavier are left out."], "values": {"plasma_frequency_eV": 5.58, "rms_fermi_velocity_1e5_m_per_s": 7.14, "resistivity_times_mean_free_path_1e-16_ohm_m2": 12.2, "lowest_plasma_frequency_eV": 5.42, "highest_plasma_frequency_eV": 5.66, "resistivity_times_mean_free_path_along_best_axis_1e-16_ohm_m2": 11.5, "resistivity_times_mean_free_path_along_worst_axis_1e-16_ohm_m2": 13.5}, "structure": {"cell": {"a": 4.036, "b": 4.085, "c": 7.985}, "sites": [["Sc", "2q", 0, 0, 0.2524], ["Zn", "1e", 0, 0.5, 0], ["Zn", "2t", 0.5, 0.5, 0.2422], ["Ga", "1b", 0.5, 0, 0], ["Ga", "1d", 0.5, 0, 0.5], ["Ga", "1g", 0, 0.5, 0.5]], "relaxed_in": "r²SCAN", "starting_structure": "a calculated one from the Alexandria database"}, "ground_state": {"method": "r²SCAN", "program": "dft", "energy_above_hull_meV_per_atom": 32, "magnetic_order": "none"}, "notes_on_the_results": {"notes": ["The plasma frequency is 5.66 eV along a, 5.66 along b and 5.42 along c, with a root mean square of 5.58. On their own k-mesh, these sums have 0.38 states per eV and atom at the Fermi level.", "The resistivity times λ is 11.5 × 10⁻¹⁶ Ω m² along b, 11.6 along a and 13.5 along c, with a harmonic mean of 12.2."]}, "run_times": {"this_property": ["r²SCAN single point with band energies (8 atoms, 392 k-points, bands at 107 k-points): 17 s on 4 vCPUs (AMD EPYC).", "r²SCAN single point with band energies, 6 runs (8 atoms, 392 k-points): from 11 s (bands at 272 k-points) to 29 s (bands at 1,793 k-points) on 16 vCPUs (AMD EPYC), summing to 94 s.", "BoltzTraP2, band interpolation and Boltzmann transport, 4 runs (8 atoms, 7 bands): from 10 s (107 irreducible k-points) to 29 s (1,793 irreducible k-points) on 4 vCPUs (AMD EPYC), summing to 70 s.", "Together these used 31 vCPU-minutes."]}}